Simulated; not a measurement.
{"film": "amorphous In–Zn oxide (In:Zn = 2:1)", "defect": "one added O", "series": "Added O atoms in amorphous In–Zn oxide (In:Zn = 2:1), from site to site", "method": "Plane-wave PAW DFT in our DFT code, at the one k-point (¼, ¼, ¼) and at the film's own fixed lattice. r²SCAN found the structures, with the middle of a smooth cutoff at 330 eV in the searches and then at 540 eV. HSE06, DD-PBE0 and HISS are single points at those structures, at 510 eV. DD-PBE0 has 1/ε∞ = 0.246 of exact exchange, by the film's calculated ε∞, and HISS is a double range-separated hybrid. An even number of electrons was relaxed without spin, and then tested for a lower magnetic state in r²SCAN, but in the hybrids only at a peroxide's saddles with a narrow gap. \"HSE06, relaxed\" is no single point, but has each structure converged again in HSE06. At each charge DFT relaxed starting structures about the site. Where a first round of those gave a form of the wanted sort, with an even number of electrons, a learned potential proposed more. The lowest form of that sort was taken, which needn't be the lowest in the cell. Where hops were searched, it then settled, step by step, into any lower minimum that it reaches with its charge kept, either over less than 0.2 eV or, if that minimum is no hop away, by a way no higher than its lowest hop. The film wasn't annealed about it. At −2 the added O is an oxide ion like the rest, and is taken to be the one that is left over when all O are matched to the perfect film's sites by the least movement. At 0 two O are bonded, as a peroxide. The first starts lay within about 3.5 Å of the chosen O, and were followed wherever they relaxed to. The charge −1, which has one hole within 4.2 Å of the added O, was searched from their forms. A single hole counts as trapped if two atoms have at least 0.45 of its spin in r²SCAN, by Hirshfeld's moments. r²SCAN tends to spread a hole, and to distort the film too little about it. It may find none where a hybrid would, and the hybrids' single points may bind one too weakly. That, or a missed form, would make the correlation energy U too low. So a hole was also relaxed in HSE06 directly, with the metals pushed back from one O near the defect, and the spin set there. It began from r²SCAN's lowest minimum, or from the form with no hole, and r²SCAN's starts may include its result. In \"HSE06, relaxed\", levels and comparisons between sites take the lower of the two forms, unless that hole went over 4.2 Å away. Where it's over 0.1 eV the lower, those comparisons leave out the other methods' values that involve this charge, as a film's means always do. They leave out those values in every method where HSE06's hole didn't stay at the defect, and r²SCAN's lies over 0.2 eV above one that spread or went elsewhere. A formation energy has the Fermi level at the same method's conduction edge, counts O from ½O₂ at rest, and has Kumagai and Oba's correction for a charge's images. A level (q/q′) is the Fermi level at which those charges' lowest forms tie. Unless they say otherwise, levels are counted from the same method's conduction edge in the perfect cell, with its atoms at rest, so a positive one is in the band. The valence edge is that cell's highest filled level, and a level under it means that the holes would rather be in the band. Two charges' forms may lie at different places, and what is calculated from both then includes the energy of that move. The edges are from a 2×2×2 mesh through Γ. Electrons that spread over more than a quarter of the atoms are the band's, and give no value. Atoms' charges and spins, lengths and harmonic wavenumbers are r²SCAN's, the last with all but the defect's own atoms held. A free energy adds the ideal gases, those atoms' modes and an O₂'s spin states, less the chosen O's three modes for each O of the film that those atoms include or replace, and no other change in the film's vibrations or edges. To see whether the glass itself had relaxed, each of r²SCAN's forms was undone and relaxed, which can miss a gain. A form one hop away wasn't, and may include one. It's the end of a hop that was recorded, and others may end lower. In, Ga and Zn count as bonded to O, F or N within 2.65, 2.35 and 2.5 Å, and to Cl within 0.35 more. Two anions are bonded within 2.1 Å, or 2.3 with Cl. A metal's count of O leaves out an added O₂. Its bond to O is broken or made if it passes that length by 0.15 Å on both sides. Coordinates are in Å from the middle of the defect's anions, or from the O that has most of a lone hole, as are a form's distances to the chosen site and to other forms. The film's change leaves out any atom that is added or taken out, with its bonds.", "film's_making": "The film is modelled by 8 cubic, periodic and stoichiometric cells of 168 atoms, with no surface and no hydrogen of their own. A learned potential cooled each from a melt, at 30 K/ps from 1,900 to 700 K, at no pressure. Most compositions were cooled more slowly, but those like this one then tend to crystallise. r²SCAN relaxed the cells to zero pressure, though a cube keeps a shear stress of about 1 GPa, and aged them: it put a vacancy (neutral, and +2) or a proton at each O, or a hydride beside each metal atom, relaxed, undid that and relaxed again, and kept any form that was over 0.04 eV lower with no O–O or metal–metal bond. A wider search can still find lower ones. A sputtered or ALD film isn't made so, and its structure may differ.", "known_errors": "At 30 sites of ten such defects in three compositions, r²SCAN's search was repeated with up to twice the starts and other random shakes. Of their 55 forms, 51 kept their energy within 0.05 eV. The other four differed by 0.3 to 0.5 eV (20 to 35% of r²SCAN's mean gap), two each way, so a search can miss a lower form. In cells four times as large, relaxed again in r²SCAN at the lower cutoff and with no new search, 55 formation energies moved by 0.13 eV, and 39 levels by 0.12 (root mean squares; both about 9% of that gap). Those of charged added O, of two holes and of two trapped electrons moved by up to 0.5. At the same structures, 16 r²SCAN levels differed in VASP by 0.04 eV, and 47 formation energies by 0.08 (root mean squares; 3 and 6% of that gap). From each method's conduction edge, 27 two-electron levels of added O, and of N, F or Cl in an O's place, lay on average 0.60 eV higher in r²SCAN than in the RPA with G₀W₀'s edge, and 0.42 higher in HSE06 (20 and 14% of G₀W₀'s gap). DD-PBE0's and HISS's differed from the RPA's by 2 and 4% of it (root mean squares).", "lab_check": "No energy or level of this defect in an amorphous film was compared with a measurement, so those and their trends with composition are unchecked. We found no sound measured energy of a peroxide of In, Ga or Zn. In crystals, the enthalpies of making Li₂O₂, SrO₂ and BaO₂ from their metals' oxides and O₂ were compared with measured ones, at 298 K and with r²SCAN's harmonic modes. HSE06's were too high by 0.29 eV for each added O (a root mean square; 49% of their size), which misses our bar of 0.2 eV, DD-PBE0's by 49%, HISS's by 41% and r²SCAN's by 27%. HSE06's changes between metals were off by 17% of the measured changes, within our bar of 50%. HSE06's gap of amorphous InGaZnO₄ is 21% under measured ones, and DD-PBE0's and HISS's are 8 to 9% over.", "cell": {"atoms": "In48 Zn24 O96", "side_Å": 13.05, "film's_density_g/cm³": 6.48}, "site": "cell 1, site 95, an O that was chosen at random, apart from its cell's others", "cell's_gap_eV": {"r²SCAN": 0.94, "HSE06": 1.98, "DD-PBE0": 2.62, "HISS": 2.84, "HSE06, relaxed": 2.05}, "calculated_static_permittivity_in_the_correction": 14.2, "charges": [{"charge": "0", "starting_structures": "42", "it_is": "a peroxide ion", "bonds": ["O–O at 1.489 Å"], "its_anions": [{"atom": "O", "its_metals_(and_how_many_O_each_has)": "In at 2.21 Å (7 O), In at 2.27 Å (6 O), In at 2.27 Å (6 O)", "Bader_charge_e": -0.74}, {"atom": "O", "its_metals_(and_how_many_O_each_has)": "In at 2.09 Å (5 O), In at 2.36 Å (5 O), In at 2.64 Å (7 O)", "Bader_charge_e": -0.68}], "from_the_chosen_site_Å": 3.18, "film's_change": {"furthest_move": "O by 0.48 Å", "bonds_broken": "3 In–O", "bonds_made": "1 In–O"}, "atoms_within_3.5_Å_xyz": "O 0.39 -0.58 0.26; O -0.39 0.58 -0.26; In -0.37 -0.12 2.28; In -0.57 0.15 -2.30; In 2.50 0.12 0.74; O 1.12 1.45 1.87; In -0.61 -2.61 0.00; In -0.07 2.72 0.70; O -0.78 -2.01 -1.95; O 2.55 1.28 -1.02; O -0.91 -2.30 2.10; O -1.36 2.79 -1.01; O 1.64 -0.99 2.66; O -2.47 0.01 2.16; O 1.29 -0.64 -3.01", "its_own_atoms'_wavenumbers_cm⁻¹": [846, 530, 446, 365, 236, 221], "formation_energy_eV": {"r²SCAN": 0.81, "HSE06": 0.97, "DD-PBE0": 0.96, "HISS": 0.82, "HSE06, relaxed": 0.97}, "to_add_for_a_free_energy_eV": {"against": "0.2 bar of O₂"}}, {"charge": "−1", "starting_structures": "15, of which 6 spread the hole over many atoms", "its_anions": [{"atom": "O", "its_metals_(and_how_many_O_each_has)": "Zn at 1.91 Å (5 O), Zn at 1.99 Å (5 O), In at 2.14 Å (5 O)", "Bader_charge_e": -1.09, "spin": 0.34}], "atoms_with_at_least_0.1_of_the_hole's_spin": [{"atom": "O", "its_metals_(and_how_many_O_each_has)": "Zn at 1.91 Å (5 O), Zn at 1.99 Å (5 O), In at 2.14 Å (5 O)", "Bader_charge_e": -1.09, "spin": 0.34, "is_the_defect's_own_atom": true}, {"atom": "O", "its_metals_(and_how_many_O_each_has)": "Zn at 2.03 Å (5 O), Zn at 2.05 Å (4 O), In at 2.12 Å (6 O), In at 2.21 Å (6 O)", "Bader_charge_e": -1.23, "spin": 0.12, "from_the_first_Å": 2.49, "is_the_defect's_own_atom": false}, {"atom": "Zn", "Bader_charge_e": 1.4, "spin": 0.11, "from_the_first_Å": 1.91, "is_the_defect's_own_atom": false}], "from_the_chosen_site_Å": 5.48, "film's_change": {"furthest_move": "In by 1.09 Å", "move_over_0.5_Å": "2 In, 1 Zn and 2 O", "bonds_broken": "3 In–O and 1 Zn–O", "bonds_made": "2 In–O and 1 Zn–O"}, "atoms_within_3.5_Å_xyz": "O 0.00 0.00 0.00; Zn -1.66 -0.93 -0.18; Zn 0.57 1.90 0.02; In 1.26 -1.67 -0.44; O 2.32 0.88 0.19; O -0.59 -2.64 0.17; O -2.04 0.02 -1.96; Zn 2.02 0.01 2.02; O -1.17 2.45 0.95; O -2.59 0.11 1.32; O 1.63 -1.88 1.78; O 1.94 -1.01 -2.26; O 0.66 0.71 3.14; In -1.37 1.28 2.70; O 0.23 3.02 -1.66", "formation_energy_eV": {"r²SCAN": 0.04, "HSE06": 0.63, "DD-PBE0": 0.34, "HISS": 0.25, "HSE06, relaxed": 0.53}, "of_which_the_images'_correction_in_r²SCAN_eV": 0.06, "the_hole_as_it_relaxed_in_HSE06_directly,_with_that_method's_lengths_and_spins": {"its_anions": [{"atom": "O", "its_metals_(and_how_many_O_each_has)": "Zn at 2.01 Å (5 O), Zn at 2.04 Å (5 O), In at 2.17 Å (5 O)", "spin": 0.58}], "atoms_with_at_least_0.1_of_the_hole's_spin": [{"atom": "O", "its_metals_(and_how_many_O_each_has)": "Zn at 2.01 Å (5 O), Zn at 2.04 Å (5 O), In at 2.17 Å (5 O)", "spin": 0.58, "is_the_defect's_own_atom": true}, {"atom": "O", "its_metals_(and_how_many_O_each_has)": "Zn at 2.04 Å (4 O), Zn at 2.09 Å (5 O), In at 2.13 Å (6 O), In at 2.21 Å (6 O)", "spin": 0.16, "from_the_first_Å": 2.35, "is_the_defect's_own_atom": false}], "from_the_chosen_site_Å": 5.58, "from_the_other_charges'_forms_Å": {"0": 5.8, "−2": 0.3}, "film's_change": {"furthest_move": "In by 1.09 Å", "move_over_0.5_Å": "2 In, 1 Zn and 2 O", "bonds_broken": "3 In–O and 1 Zn–O", "bonds_made": "2 In–O and 1 Zn–O"}, "formation_energy_eV": {"HSE06, relaxed": 0.53}}}, {"charge": "−2", "starting_structures": "39", "it_is": "an oxide ion", "its_anions": [{"atom": "O", "its_metals_(and_how_many_O_each_has)": "Zn at 1.90 Å (5 O), Zn at 1.98 Å (5 O), In at 2.10 Å (5 O)", "Bader_charge_e": -1.28}], "from_the_chosen_site_Å": 5.44, "film's_change": {"furthest_move": "In by 1.02 Å", "move_over_0.5_Å": "2 In, 2 O and 1 Zn", "bonds_broken": "2 In–O and 1 Zn–O", "bonds_made": "2 In–O and 1 Zn–O"}, "atoms_within_3.5_Å_xyz": "O 0.00 0.00 0.00; Zn -1.70 -0.80 -0.32; Zn 0.52 1.90 -0.19; In 1.13 -1.66 -0.64; Zn 1.91 0.08 1.70; O 2.36 1.01 -0.03; O -0.64 -2.72 -0.01; O -1.23 2.51 0.77; O 1.62 -1.85 1.61; O -2.69 0.20 1.20; O -2.07 0.12 -2.18; O 0.65 0.77 2.96; In -1.37 1.31 2.50; O 1.90 -0.97 -2.43; In -0.35 -2.60 2.19", "its_own_atoms'_wavenumbers_cm⁻¹": [573, 498, 217], "highest_filled_Kohn–Sham_level,_where_it's_over_the_valence_edge_and_lies_at_the_defect,_from_the_conduction_edge_eV": {"r²SCAN": -0.49, "HSE06": -1.54, "DD-PBE0": -2.19, "HISS": -2.39, "HSE06, relaxed": -1.64}, "formation_energy_eV": {"r²SCAN": -0.51, "HSE06": -0.54, "DD-PBE0": -1.13, "HISS": -1.5, "HSE06, relaxed": -0.63}, "of_which_the_images'_correction_in_r²SCAN_eV": 0.32, "to_add_for_a_free_energy_eV": {"against": "0.2 bar of O₂", "100 °C": 0.38}}], "between_the_charges'_forms_in_r²SCAN_Å": {"0 and −1": 5.7, "0 and −2": 5.7, "−1 and −2": 0.2}, "levels_from_the_conduction_edge_eV": {"(0/−2)": {"r²SCAN": -0.66, "HSE06": -0.75, "DD-PBE0": -1.04, "HISS": -1.16, "HSE06, relaxed": -0.8}, "(0/−1)": {"r²SCAN": -0.77, "HSE06": -0.34, "DD-PBE0": -0.62, "HISS": -0.58, "HSE06, relaxed": -0.44}, "(−1/−2)": {"r²SCAN": -0.56, "HSE06": -1.17, "DD-PBE0": -1.47, "HISS": -1.74, "HSE06, relaxed": -1.16}}, "those_levels_over_the_valence_edge_eV": {"(0/−2)": {"r²SCAN": 0.28, "HSE06": 1.22, "DD-PBE0": 1.58, "HISS": 1.68, "HSE06, relaxed": 1.25}, "(0/−1)": {"r²SCAN": 0.17, "HSE06": 1.64, "DD-PBE0": 2.0, "HISS": 2.26, "HSE06, relaxed": 1.61}, "(−1/−2)": {"r²SCAN": 0.39, "HSE06": 0.81, "DD-PBE0": 1.16, "HISS": 1.09, "HSE06, relaxed": 0.89}}, "correlation_energy_U,_the_second_electron's_level_less_the_first's_eV": {"r²SCAN": 0.22, "HSE06": -0.83, "DD-PBE0": -0.84, "HISS": -1.17, "HSE06, relaxed": -0.72}, "stablest_of_these_charges_at_the_conduction_edge,_before_any_hop": {"r²SCAN": "−2", "HSE06": "−2", "DD-PBE0": "−2", "HISS": "−2", "HSE06, relaxed": "−2"}, "those_methods_agree_on_it": true, "notes": ["At charge −2, this is the form into which it settled while its hops were searched, 0.04 eV under the first search's lowest in r²SCAN.", "At charge −1, the film doesn't go back once the defect is undone, but in r²SCAN stays 0.17 eV over where it began.", "At charge −2, the film doesn't go back once the defect is undone, but in r²SCAN stays 0.06 eV over where it began."], "note_on_the_runs": "A run of rough relaxations has up to four, with the time of all and the steps of the longest.", "run_times": ["rough r²SCAN relaxations of a search, in our DFT code, 43 runs (168 to 169 atoms): 58 to 2,433 s each on 4 vCPUs (AMD EPYC, Intel Xeon).", "relaxations with a learned potential, and not DFT, 2 runs (169 atoms): 6 to 7 s each on one shared H100.", "r²SCAN relaxation and single point, in our DFT code, 10 runs (168 to 169 atoms): 182 to 592 s each on 8 vCPUs (AMD EPYC, Intel Xeon).", "single points in HSE06, DD-PBE0, HISS, with the search for lower states, in our DFT code, 5 runs (169 atoms): 42 to 162 s each on one H100.", "HSE06 relaxation and single point, in our DFT code, 8 runs (169 atoms): 21 to 89 s each on one H100.", "r²SCAN force constants by finite differences, in our DFT code, 4 runs (168 to 169 atoms): 167 to 1,047 s each on 8 vCPUs (AMD EPYC, Intel Xeon).", "the molecule O₂ in each method, in our DFT code (2 atoms): 246 s on 8 vCPUs (AMD EPYC).", "single points in HSE06, DD-PBE0, HISS, with the search for lower states, in our DFT code (168 atoms): 57 s on one H200.", "HSE06 relaxation and single point, in our DFT code (168 atoms): 25 s on one H200.", "single points in r²SCAN, HSE06, DD-PBE0, HISS, with the search for lower states, in our DFT code (168 atoms): 126 s on one H200.", "single points in HSE06, with the search for lower states, in our DFT code (168 atoms): 40 s on one H200."]}